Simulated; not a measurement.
{"formula": "NbNi15Cu4", "space_group": "P4/mmm", "property": "magnetic ground state among collinear orders", "method": {"name": "r²SCAN", "program": "dft", "known_error": "On metals of V to Ni other than oxides and halides in our tests, it told rightly whether a magnet has a net moment or is an antiferromagnet in 82 of 96, made strong magnets' net moments 14% too large on average, and gave moments to 13 of 22 that have no magnetic order. Its competing phases and elements may have used any of our builds. Put on one zero, their energies agreed within 0.13 meV per atom in nine of ten, but about one magnetic run in fifty ended in another state."}, "notes": ["The moments are spins alone, and a site's is that within a sphere whose radius is about 0.4 of its atom's shortest bond.", "A label such as Ni1 counts that element's sites, in the structure's order.", "Moments that are too large can reverse the polarisation's sign, as they do in iron.", "In our tests r²SCAN made most magnetic metals' net moments too large, a few by over half. A weak moment can be several times too large, and even a large one may not be real."], "caution": "Some of these results are doubtful; see the notes after them.", "structure": {"cell": {"a": 3.546, "c": 17.453}, "sites": [["Nb", "1a", 0, 0, 0], ["Ni", "1c", 0.5, 0.5, 0], ["Ni", "2e", 0, 0.5, 0.5], ["Ni", "2h", 0.5, 0.5, 0.2048], ["Ni", "2h", 0.5, 0.5, 0.4018], ["Ni", "4i", 0, 0.5, 0.1054], ["Ni", "4i", 0, 0.5, 0.3034], ["Cu", "2g", 0, 0, 0.2057], ["Cu", "2g", 0, 0, 0.4017]], "relaxed_in": "r²SCAN", "starting_structure": "a calculated one from the Alexandria database"}, "values": {"magnetic_order": "ferromagnetic", "kind_of_order_is_decided_in_this_method": false, "net_moment_μB_per_formula_unit": 6.36, "magnetisation_T": 0.34, "site_moments_μB": {"Nb": -0.06, "Ni1": -0.03, "Ni2": 0.6, "Ni3": 0.59, "Ni4": 0.64, "Ni5": 0.21, "Ni6": 0.64}, "spin_polarisation_at_fermi_level_percent": -55, "list_of_orders": [{"order": "parallel spins", "energy_meV_per_magnetic_atom": 0}, {"order": "spins opposed in none of the Ni4–Ni6 pairs at 2.47 Å, none of the Ni4–Ni4 pairs at 3.43 Å, none of the Ni3–Ni4 pairs at 3.44 Å and all of the Ni5–Ni5 pairs at 3.68 Å", "energy_meV_per_magnetic_atom": 0.5}, {"order": "spins opposed in none of the Ni4–Ni6 pairs at 2.47 Å, all of the Ni4–Ni4 pairs at 3.43 Å, none of the Ni3–Ni4 pairs at 3.44 Å and all of the Ni5–Ni5 pairs at 3.68 Å (0.2 to 0.7 μB on only 6/7 of the Ni)", "energy_meV_per_magnetic_atom": 15.6}]}, "ground_state": {"method": "r²SCAN", "program": "dft", "energy_above_hull_meV_per_atom": 47}, "notes_on_the_results": {"notes": ["By their coarse meshes of k-points, the list's energies can be several meV off.", "The polarisation is averaged over about 0.1 eV, and is negative since it favours the minority spin.", "The magnetic order is undecided, since the lowest states are too close to rank with confidence. One of them has opposed spins and no net moment, and the values are for another.", "This is the lowest state found from 35 collinear starts. The list's distances and energies, per magnetic atom, are from rougher runs with fewer k-points, on the structure relaxed from parallel spins. With the full k-points, and relaxed only where that promised a gain, the best other state lies 0.6 meV per magnetic atom higher. The list leaves out further states, from +28 up. The atoms that count as magnetic here are 2/3 of the Ni."]}}